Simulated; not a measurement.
{"formula": "Cd3ZnO4", "space_group": "Cmmm", "property": "Seebeck coefficient against doping and temperature", "of": {"carriers": "holes"}, "method": {"name": "Boltzmann equation at a constant relaxation time, on r²SCAN's bands with spin–orbit coupling", "program": "The DFT code and BoltzTraP2 26.3.1", "known_error": "In our tests on six undoped semimetals at 300 K, it had the wrong sign in four, and missed the measured coefficients by 9 to 177 μV/K. In later tests with the DFT code on ScAs and WSi₂, whose bands overlap by over 1 eV, it had the right signs, and missed their small coefficients by up to 7 μV/K. In our tests on 18 doped crystals with gaps under 1 eV in r²SCAN, it missed 76 measured coefficients by 24 μV/K in the median, and nine in ten by under 100."}, "notes": ["BoltzTraP2 interpolated the bands from 485 k-points that symmetry leaves distinct, and misses further points near the edges by about 1 meV.", "The undoped values hang on the gap, and the coefficient above all on the assumption that electrons and holes have the same relaxation time.", "Each mass is that of one parabolic band with as many holes and the same conductivity or Seebeck coefficient. Those are of the holes alone, and count the undoped crystal's own among them.", "The values without an axis are for grains of all orientations side by side.", "While one sign of carrier conducts, the coefficient depends on how the relaxation time changes with energy, and not on its length. The second set of values has scattering in proportion to the density of states, which in doped crystals missed measurements by more, nearly always falling short, and sometimes had the wrong sign.", "Doping only moves the Fermi level in the static crystal's bands, which is crude at 10²¹ per cm³. Phonon drag and polarons are left out, and whether the crystal can be so doped or so heated isn't calculated.", "The remaining notes are on the crystal's structure and ground state.", "The gap of an oxide of Zn, Cd, In or tetravalent Sn in r²SCAN is often half the real one."], "caution": "Some of these results are doubtful; see the notes after them.", "structure": {"cell": {"a": 6.528, "b": 9.164, "c": 3.277}, "sites": [["Cd", "2a", 0, 0, 0], ["Cd", "4f", 0.25, 0.25, 0.5], ["Zn", "2b", 0.5, 0, 0], ["O", "4h", 0.2558, 0, 0.5], ["O", "4i", 0, 0.272, 0]], "relaxed_in": "r²SCAN", "starting_structure": "a calculated one from the Alexandria database"}, "values": {"net_doping_per_cm3": [1e+18, 1e+19, 1e+20, 1e+21], "seebeck_coefficient_microvolt_per_K": {"300 K": [-30, 335, 241, 109], "600 K": [-42, 24, 296, 179], "900 K": [-31, -10, 190, 220]}, "seebeck_coefficient_with_scattering_by_density_of_states_microvolt_per_K": {"300 K": [-212, -233, 102, 54], "600 K": [-124, -142, -192, 68], "900 K": [-99, -105, -149, -59]}, "seebeck_coefficient_by_axis_microvolt_per_K": {"a": {"300 K": [-115, 293, 262, 127], "600 K": [-75, -23, 296, 199], "900 K": [-52, -34, 165, 238]}, "b": {"300 K": [83, 362, 227, 92], "600 K": [10, 91, 294, 156], "900 K": [2, 27, 218, 198]}, "c": {"300 K": [-110, 299, 263, 128], "600 K": [-71, -17, 300, 200], "900 K": [-48, -30, 172, 237]}}, "conductivity_over_relaxation_time_1e18_per_ohm_m_s": {"300 K": [0.23, 0.37, 3.2, 29], "600 K": [1.9, 1.7, 3.3, 28], "900 K": [4.7, 4.5, 4.7, 27]}, "conductivity_over_relaxation_time_by_axis_1e18_per_ohm_m_s": {"a": {"300 K": [0.21, 0.22, 1.8, 20], "600 K": [1.8, 1.5, 2.3, 21], "900 K": [4.5, 4.2, 4.0, 22]}, "b": {"300 K": [0.29, 0.66, 5.9, 47], "600 K": [2.1, 2.0, 5.1, 41], "900 K": [5.0, 4.9, 6.1, 37]}, "c": {"300 K": [0.2, 0.22, 1.8, 21], "600 K": [1.8, 1.5, 2.4, 22], "900 K": [4.5, 4.2, 4.1, 23]}}, "undoped_seebeck_coefficient_microvolt_per_K": {"300 K": -100, "600 K": -49, "900 K": -34}, "undoped_seebeck_coefficient_with_scattering_by_density_of_states_microvolt_per_K": {"300 K": -192, "600 K": -122, "900 K": -98}, "undoped_seebeck_coefficient_by_axis_microvolt_per_K": {"a": {"300 K": -156, "600 K": -80, "900 K": -54}, "b": {"300 K": -12, "600 K": 1, "900 K": -1}, "c": {"300 K": -153, "600 K": -76, "900 K": -50}}, "undoped_conductivity_over_relaxation_time_1e18_per_ohm_m_s": {"300 K": 0.27, "600 K": 1.9, "900 K": 4.7}, "undoped_conductivity_over_relaxation_time_by_axis_1e18_per_ohm_m_s": {"a": {"300 K": 0.25, "600 K": 1.8, "900 K": 4.5}, "b": {"300 K": 0.31, "600 K": 2.1, "900 K": 5.1}, "c": {"300 K": 0.25, "600 K": 1.8, "900 K": 4.5}}, "undoped_carriers_of_each_sign_per_cm3": {"300 K": 1.4e+18, "600 K": 1.1e+19, "900 K": 2.9e+19}, "fermi_level_below_the_valence_band_top_eV": {"300 K": [-0.09, -0.05, 0.02, 0.12], "600 K": [-0.17, -0.14, -0.05, 0.09], "900 K": [-0.24, -0.23, -0.14, 0.05]}, "conductivity_mass_in_electron_masses": {"300 K": [0.87, 0.87, 0.89, 0.96], "600 K": [0.96, 0.96, 0.96, 1.0], "900 K": [1.0, 1.0, 1.0, 1.0]}, "seebeck_mass_in_electron_masses": {"300 K": [2.7, 2.7, 2.9, 4.0], "600 K": [3.6, 3.6, 3.7, 4.0], "900 K": [3.8, 3.8, 3.9, 3.9]}, "highest_power_factor_over_relaxation_time_1e10_W_per_m_K2_s": {"300 K": 35, "600 K": 90, "900 K": 130}, "doping_at_that_power_factor_per_cm3": {"300 K": 1e+21, "600 K": 1e+21, "900 K": 1e+21}, "seebeck_coefficient_at_that_power_factor_microvolt_per_K": {"300 K": 109, "600 K": 179, "900 K": 220}, "gap_of_these_bands_eV": 0.1}, "ground_state": {"method": "r²SCAN", "program": "dft", "energy_above_hull_meV_per_atom": 71, "magnetic_order": "none"}, "notes_on_the_results": {"notes": ["The undoped crystal's own electrons and holes change the coefficient by 10 μV/K or more up to 10¹⁹ per cm³ at 300 K, up to 10²⁰ at 600 K and up to 10²⁰ at 900 K, and the second set's often at heavier doping and lower temperature too. Those values, of which some even have their sign reversed, hang on the gap, and on giving electrons and holes the same relaxation time. r²SCAN usually makes a gap too narrow. HSE06 gives these bands a gap of 0.92 eV.", "The bands have a gap of 0.10 eV, against a gap of 0.10 eV without spin–orbit coupling. A narrow gap or an overlap can change much with the method, and these results with it.", "Within 0.3 eV of their top, the valence bands have maxima at the zone-boundary point k = (0, 1, 0.5) (one valley), at Γ (one valley), at Γ (one valley, 0.12 eV lower) and at the zone-boundary point k = (0, 1, 0.5) (one valley, 0.14 eV lower). Here k is in the reciprocal axes of the conventional cell. Valleys with a barrier of under 15 meV between them count as one.", "The highest power factor is sought among the dopings of 10¹⁷ to 10²¹ per cm³ that give the coefficient the carriers' own sign, and leave the Fermi level within 0.5 eV of the gap. At 300, 600 and 900 K it is still rising at one of those limits.", "The remaining notes are on the crystal's structure and ground state.", "Another structure of this formula, one from Alexandria in space group Pmn2_1, lies 9 meV per atom below the crystal."]}, "run_times": {"this_property": ["r²SCAN+SOC single point with band energies, 4 runs (8 atoms, 225 k-points): from 11 s (bands at 183 k-points) to 19 s (bands at 260 k-points) on 16 vCPUs, summing to 58 s.", "BoltzTraP2, band interpolation and Boltzmann transport (8 atoms, 6 bands, 485 irreducible k-points): 22 s on 4 vCPUs (AMD EPYC).", "BoltzTraP2, band interpolation and search for valleys (8 atoms, 6 bands, 485 irreducible k-points): 19 s on 4 vCPUs (AMD EPYC).", "Together these used 18 vCPU-minutes."]}}